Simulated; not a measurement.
{"formula": "KCaMoCl6", "space_group": "P-31c", "property": "refractive index and optical absorption", "method": {"name": "r²SCAN+U+rVV10 by independent particles, moved to HSE06's gap, without excitons, local fields, phonons or spin–orbit coupling", "program": "dft", "known_error": "We have no test on magnets, and in our tests on 54 other crystals with direct gaps over 1.2 eV, it missed the refractive index measured below the gap by 3% on average."}, "notes": ["In a magnet one shift for all transitions is crude, and those within an ion's own shell, which colour many such crystals, are missing.", "The onsets share the error of HSE06's gap. In our one test on a magnet of a 4d or 5d metal HSE06's gap was about 2 eV wider than the measured one, and in 44 magnetic insulators of 3d metals it missed by 0.7 eV on average.", "Coordinates of k are in the reciprocal axes of the conventional cell.", "The remaining notes are on the crystal's structure and ground state.", "r²SCAN+U+rVV10 can choose the wrong magnetic order, or give one to a crystal that really has none."], "caution": "The crystal's structure or ground state is in some doubt; see the notes after the results.", "values": {"refractive_index_at_long_wavelengths": 1.74, "electronic_permittivity": 3.04, "refractive_index_at_589_nm": 1.78, "refractive_index_at_589_nm_by_polarisation": {"across c": 1.79, "along c": 1.76}, "birefringence_at_long_wavelengths": 0.019, "birefringence_at_589_nm": 0.021, "abbe_number": 30, "onset_of_direct_absorption_at_1_per_μm_eV": 4.21, "onset_above_band_gap_eV": 0.38, "onset_of_direct_absorption_at_10_per_μm_eV": 5.47, "direct_absorption_at_589_nm_per_μm": 0, "efficiency_of_an_ideal_solar_cell_0.5_μm_thick_by_direct_absorption_percent": 0.0}, "structure": {"cell": {"a": 6.783, "c": 13.025}, "sites": [["K", "2b", 0, 0, 0], ["Ca", "2c", "1/3", "2/3", 0.25], ["Mo", "2d", "2/3", "1/3", 0.25], ["Cl", "12i", 0.0277, 0.3788, 0.639]], "relaxed_in": "r²SCAN+U+rVV10 (U = 2.7 eV on Mo)", "starting_structure": "a calculated one from the Alexandria database"}, "ground_state": {"method": "r²SCAN+U+rVV10", "program": "dft", "energy_above_hull_meV_per_atom": 14, "magnetic_order": "ferromagnetic", "kind_of_order_is_decided_in_this_method": false}, "notes_on_the_results": {"notes": ["Every transition is moved up by 0.19 eV, which makes the least direct gap 4.13 eV, as in HSE06. The band gap in HSE06 is 3.82 eV, and without a phonon or the flip of a spin nothing is absorbed between the two.", "The transition across r²SCAN+U+rVV10's least direct gap, at a point near k = (0.5, −0.22, 0.33), is forbidden or nearly so: its Kane energy 2|p|²/m is under 0.01 eV. The first transition at that point whose mean Kane energy is 1 eV or more lies 1.53 eV higher.", "The polarisations' onsets lie close together: their spread, from where one reaches 1 per μm to where all do, is 0.04 eV.", "Up to 11 eV, the mean ε₂, smoothed by 0.1 eV, has 5 peaks, of which the lowest in energy and the most prominent are 0.20 at 4.4 eV, 2.9 at 6.1 eV, 4.6 at 6.8 eV and 3.6 at 7.9 eV.", "The remaining notes are on the crystal's structure and ground state.", "The magnetic order is undecided, since the lowest states are too close to rank with confidence.", "The gap depends on the order: in r²SCAN+U+rVV10 and on the same k-points, another state, with opposed spins and no net moment, has a gap that is 0.07 eV wider.", "The gap in r²SCAN+U+rVV10 may be too narrow, but a U on Mo or W can also open a gap in a crystal that is really a metal."]}, "run_times": {"this_property": ["HSE06 single point with band energies (18 atoms, 12 k-points, bands at 5 k-points, spin-polarised): 50 s on 16 vCPUs (Intel Xeon).", "PBEsol+U single point (18 atoms, 12 k-points, spin-polarised): 7 s on 4 vCPUs (AMD EPYC).", "HSE06 single point (18 atoms, 12 k-points, spin-polarised): 36 s on 16 vCPUs (Intel Xeon).", "r²SCAN+U+rVV10 single point with independent-particle optics (18 atoms, 75 k-points, 190 bands, k·p interpolation between the k-points, spin-polarised): 50 s on 16 vCPUs (Intel Xeon).", "r²SCAN+U+rVV10 single point with independent-particle optics (18 atoms, 75 k-points, 1 k-point for the optics, 65 empty bands, spin-polarised): 43 s on 16 vCPUs (Intel Xeon).", "Together these used 48 vCPU-minutes."]}}